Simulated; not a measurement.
{"formula": "C7H5Cl2FN2O3", "space_group": "P-1", "property": "band gap under pressure", "method": {"name": "r²SCAN+rVV10, from cells of slightly less and more volume with the shape and atoms relaxed, at 0 K", "program": "dft", "known_error": "In our tests of r²SCAN on nine mostly stiff crystals without moments, the gap's dE/d ln V was on average 1.0 eV from the measured one and its dE/dP 7 meV per GPa, though a soft crystal's error per GPa can be many times that."}, "notes": ["Its molecules, chains or layers are only weakly bound to one another, so the modulus, and any slope per GPa, is rough.", "The remaining notes are on the crystal's structure and ground state.", "In a crystal of molecules, the gap in r²SCAN+rVV10 was typically 35 to 45% narrower than by G₀W₀ in our tests."], "caution": "Some of these results are doubtful; see the notes after them.", "structure": {"cell": {"a": 6.928, "b": 7.521, "c": 8.856, "alpha": 87.72, "beta": 80.5, "gamma": 72.69}, "sites": [["C", "2i", 0.0615, 0.2612, 0.3807], ["C", "2i", 0.1653, 0.4236, 0.1638], ["C", "2i", 0.1769, 0.5909, 0.0957], ["C", "2i", 0.2607, 0.1438, 0.4254], ["C", "2i", 0.2692, 0.592, 0.9424], ["C", "2i", 0.3207, 0.2631, 0.9459], ["C", "2i", 0.3412, 0.4184, 0.8651], ["H", "2i", 0.0079, 0.1798, 0.3066], ["H", "2i", 0.0513, 0.6998, 0.5155], ["H", "2i", 0.2526, 0.8653, 0.9359], ["H", "2i", 0.3924, 0.7399, 0.7769], ["H", "2i", 0.3745, 0.9287, 0.5387], ["O", "2i", 0.0772, 0.4305, 0.3116], ["O", "2i", 0.2402, -0.0014, 0.5053], ["O", "2i", 0.4223, 0.1829, 0.3928], ["N", "2i", 0.2363, 0.2612, 0.0898], ["N", "2i", 0.284, 0.75, 0.8707], ["Cl", "2i", 0.0788, 0.7982, 0.1966], ["Cl", "2i", 0.4461, 0.4064, 0.6745], ["F", "2i", 0.3924, 0.0975, 0.8743]], "relaxed_in": "r²SCAN+rVV10", "starting_structure": "a measured one from the Crystallography Open Database"}, "values": {"gap_slope_with_pressure_meV_per_GPa": -50.8, "gap_slope_with_log_volume_eV": 0.74, "least_direct_gap_slope_with_log_volume_eV": 1.09, "hydrostatic_bulk_modulus_GPa": 14.6}, "ground_state": {"method": "r²SCAN+rVV10", "program": "dft", "energy_above_hull_meV_per_atom": 223, "band_gap_eV": 3.91, "magnetic_order": "none"}, "notes_on_the_results": {"notes": ["With 2% less and more volume (steps of 0.02 in ln V), and the shape and atoms relaxed, the pressure changes by +0.32 and −0.26 GPa, which is a bulk modulus of 14.6 GPa. Each 1% of volume changes a by 0.42%, b by 0.24% and c by 0.29%, and the angles too.", "The r²SCAN+rVV10 gap changes by −15 meV when squeezed and by +15 meV when stretched, so dE/d ln V is 0.74 eV and dE/dP is −50.8 meV per GPa.", "The least direct gap changes by −22 meV when squeezed and by +22 meV when stretched, so its dE/d ln V is 1.09 eV and its dE/dP is −74.7 meV per GPa.", "A slope of under 1 eV in the volume is within the method's error, so even its sign is unsure."]}, "run_times": {"this_property": ["r²SCAN+rVV10 relaxation in a fixed cell, 11 runs (40 atoms, 100 k-points): from 33 s (1 step) to 2.6 min (9 steps) on 16 vCPUs (Intel Xeon), summing to 15 min.", "r²SCAN+rVV10 single point with band energies, 3 runs (40 atoms, 24 k-points, bands at 50 k-points): 17 to 25 s each on 16 vCPUs (Intel Xeon), summing to 60 s.", "Together these used 4.3 vCPU-hours."]}}